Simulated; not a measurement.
{"formula": "Ce2AcUS8", "space_group": "Pmmm", "property": "effective masses", "method": {"name": "r²SCAN without spin–orbit coupling or phonons, as the bare bands' conductivity masses, averaged over each edge's carriers at 300 K", "program": "The DFT code and BoltzTraP2 26.3.1", "known_error": "We have no test on magnets or on bands as narrow as its electrons', whose masses depend strongly on the functional, and whose real carriers often hop as small polarons."}, "notes": ["A carrier's mass is the harmonic mean over directions.", "The distance to the next band is the least at one k-point, among the states within 0.1 eV of the edge.", "The moments are held in their order, which a real crystal may have lost at 300 K. Another order, even of nearly the same energy, can halve or double a heavy mass.", "In reality an actinide's 5f bands are much changed by spin–orbit coupling and by correlation, which are left out, so the figures for any edge that is made of them are only a rough guide.", "The remaining notes are on the crystal's structure and ground state.", "r²SCAN leaves the 4f electron of trivalent Ce at the Fermi level, which can make an insulator a metal. A partly filled 4f shell has several states in r²SCAN, and a calculation can end in one that is up to 0.1 eV per atom above the lowest.", "A partly filled 5f shell has several states in r²SCAN, and a calculation can end in one that is up to 0.1 eV per atom above the lowest, with another gap and another ranking of the magnetic orders.", "The ground state's moments on uranium are the spins alone, without the orbital moments that spin–orbit coupling brings. The real moments on uranium, and their order, may be quite different, or they may vanish.", "r²SCAN puts the filled 5f levels of uranium too high and the empty ones too low, so the real gap may be much wider than r²SCAN's.", "With spin–orbit coupling a gap in r²SCAN is usually too narrow, so it needn't be nearer the real one than the gap without.", "r²SCAN can choose the wrong magnetic order, or give one to a crystal that really has none."], "caution": "Some of these results are doubtful; see the notes after them.", "structure": {"cell": {"a": 4.834, "b": 6.642, "c": 9.104}, "sites": [["Ce", "2q", 0, 0, 0.255], ["Ac", "1f", 0.5, 0.5, 0], ["U", "1h", 0.5, 0.5, 0.5], ["S", "2m", 0, 0.2344, 0], ["S", "2n", 0, 0.271, 0.5], ["S", "4v", 0.5, 0.2407, 0.2739]], "relaxed_in": "r²SCAN", "starting_structure": "a calculated one from the Alexandria database"}, "values": {"electron_mass_mₑ": 14, "electron_masses_by_direction_mₑ": {"along b": 8.7, "along a": 13, "along c": 35}, "electron_density_of_states_mass_mₑ": 10, "effective_density_of_conduction_states_at_300_K_per_cm3": 8e+20, "distance_to_the_next_conduction_band_of_its_spin_eV": 0.0, "hole_mass_mₑ": 1.7, "hole_masses_by_direction_mₑ": {"along a": 1.2, "along c": 1.9, "along b": 2.5}, "hole_density_of_states_mass_mₑ": 1.4, "effective_density_of_valence_states_at_300_K_per_cm3": 4.2e+19, "distance_to_the_next_valence_band_of_its_spin_eV": 0.36}, "ground_state": {"method": "r²SCAN", "program": "dft", "energy_above_hull_meV_per_atom": 76, "magnetic_order": "antiferromagnetic"}, "notes_on_the_results": {"notes": ["HSE06 puts a band edge in another valley, so the masses may differ from these.", "The gap of these bands, 0.41 eV, is well under HSE06's, 1.36, so their edges may be other states than the real ones, or have other shapes.", "The conduction band may be cerium's 4f, which r²SCAN misplaces.", "The magnetic cell is twice as large as the crystal's primitive cell. That folds the bands, so the next band can be the same one, brought from another wavevector.", "The remaining notes are on the crystal's structure and ground state.", "Its Ce comes out tetravalent, with no moment, which is doubtful in a compound without N, O, F or Cl: in our tests Ce was trivalent in all 30 such compounds that had a gap and a measured structure, though most of their formulas ask for that. So the real crystal, if it exists, may have moments on Ce, and then a narrower gap or none, whatever the method's usual error."]}, "run_times": {"this_property": ["r²SCAN single point with band energies, 7 runs (24 atoms, 150 k-points, spin-polarised): from 2.1 min (bands at 5 k-points) to 5.8 min (bands at 134 k-points) on 16 vCPUs (Intel Xeon), summing to 31 min.", "BoltzTraP2, band interpolation and Boltzmann transport (24 atoms, 60 bands, 126 irreducible k-points): 9 s on 4 vCPUs (AMD EPYC).", "Together these used 8.3 vCPU-hours."]}}